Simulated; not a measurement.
{"formula": "Cu2TiSn", "space_group": "P4/mmm", "property": "plasma frequency and Fermi velocity", "method": {"name": "r²SCAN", "program": "The DFT code and BoltzTraP2 26.3.1", "known_error": "In our tests on 28 metals, its plasma frequencies missed the measured ones by 13% in the median and were mostly too high, most of all in the magnets Fe and FeSn, at 1.7 and 2.6 times the measured."}, "notes": ["BoltzTraP2 interpolated the bands from 405 irreducible k-points. The sums over the Fermi surface are at 300 K, without spin–orbit coupling. The plasma frequency is Drude's, unscreened. All electrons are taken to have one mean free path λ, which isn't calculated. Correlations that make electrons heavier are left out.", "These are the figures of the magnetic order that is given, and can change much with that order."], "caution": "The crystal's structure or ground state is in some doubt; see the notes after the results.", "structure": {"cell": {"a": 3.959, "c": 3.923}, "sites": [["Cu", "2e", 0, 0.5, 0.5], ["Ti", "1a", 0, 0, 0], ["Sn", "1c", 0.5, 0.5, 0]], "relaxed_in": "r²SCAN", "starting_structure": "a calculated one from the Alexandria database"}, "values": {"plasma_frequency_eV": 2.75, "rms_fermi_velocity_1e5_m_per_s": 3.19, "resistivity_times_mean_free_path_1e-16_ohm_m2": 27.2, "lowest_plasma_frequency_eV": 2.7, "highest_plasma_frequency_eV": 2.84, "resistivity_times_mean_free_path_along_best_axis_1e-16_ohm_m2": 23.1, "resistivity_times_mean_free_path_along_worst_axis_1e-16_ohm_m2": 29.8}, "ground_state": {"method": "r²SCAN", "program": "dft", "energy_above_hull_meV_per_atom": 64, "magnetic_order": "antiferromagnetic"}, "notes_on_the_results": {"notes": ["The plasma frequency is 2.70 eV in the ab plane and 2.84 along c, with a root mean square of 2.75. On their own k-mesh, these sums have 0.44 states per eV and atom at the Fermi level.", "The resistivity times λ is 29.8 × 10⁻¹⁶ Ω m² in the ab plane and 23.1 along c, with a harmonic mean of 27.2.", "The remaining notes are on the crystal's structure and ground state.", "Only some starts reach its moments, and DFT often gives such a metal moments that the real one lacks, so this one's may not be real."]}, "run_times": {"this_property": ["r²SCAN single point with band energies, 5 runs (8 atoms, 12×12×12 k-mesh, spin-polarised): from 17 s (bands at 66 k-points) to 31 s (bands at 320 k-points) on 16 vCPUs (AMD EPYC), summing to 2.1 min.", "BoltzTraP2, band interpolation and Boltzmann transport, 3 runs (8 atoms, 12 bands): from 10 s (66 irreducible k-points) to 13 s (405 irreducible k-points) on 4 vCPUs (AMD EPYC), summing to 36 s.", "Together these used 36 vCPU-minutes."]}}